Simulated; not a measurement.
{"series": "Guests making the same hops into vacancies of amorphous W₅₀Si₂₀N₃₀, in which only the guest changes", "guest": "Sn", "host": "amorphous W₅₀Si₂₀N₃₀", "what": "One Sn atom on a site of W, hopping into a vacancy of that site's element beside it. A real glass needn't diffuse by vacancies, which can close up, above all when it's warm.", "method": "Plane-wave PAW DFT in our DFT code, in neutral cells at the host's own lattice, with a Gaussian smearing of 0.1 eV and no vibrational terms. r²SCAN relaxed the atoms to about 0.025 eV/Å, and ran climbing-image elastic bands to 0.06, at the one k-point (¼, ¼, ¼) and without the program's default test that a top has only one unstable direction. Its energies are single points with a search for lower electronic states, on a shifted 2×2×2 mesh, with a smooth cutoff centred on 510 eV, and are extrapolated to no smearing. PBEsol and RPBE have the same structures, scaled to the host's volume in that functional, with no relaxation or search of their own, so a very low barrier can come out negative. They start from r²SCAN's state, or for a foreign guest from V to Ni afresh, with a moment on it.", "search": "The learned potential PET-MAD-S 1.6 tried 24 random vacancies, each with up to three of its nearest like atoms. 24 stayed open at both ends of a hop with a barrier, and each took its easiest such hop. r²SCAN ran 12 of them for the host's own atom, and these are among those that it confirmed. So they aren't a fair sample of all its sites, and probably favour that atom over a guest. A guest starts from that atom's band. The potential also relaxed three bowed paths for it, and r²SCAN ran the lowest that went another way, if that was about as low. Other neighbours' hops, and the vacancy's way back round the guest, weren't tried.", "definitions": "The substitution energy is that of exchanging a host atom for the guest, with both elements as reservoirs. It and the binding count from any lower state to which the host relaxed once its atom was put back (host_settled_by_eV). A vacancy's formation energy is against its own element too. The binding is positive where the guest makes the vacancy cheaper to form. The barrier is the path's top over its start. The activation over the host's own atom is the guest's barrier, less that atom's on the same hop and less the binding. An element's reference is its crystal, relaxed in each functional: white (β) Sn; body-centred cubic W. A rate is (kT/h) exp(−barrier/kT), with that prefactor assumed, for a guest that is already at the start. It ignores the hop back, and so is no rate of diffusion. Neighbours lie within 0.45 Å of the sum of the two covalent radii. Charges and volumes are Bader's, and are null where the program warned of unstable basins at or beside the guest, and for Be, whose charges proved erratic. Moments are Hirshfeld's, and in a host that is otherwise no magnet a small one on the cell alone may be an artefact. atoms_near lists those within 3.6 Å of the guest, by their x, y and z from it in Å. band is at the one k-point, and gives each image's distance of the guest from its start in Å, and its energy in eV. Of the other bands, an unfinished one was usually stopped as too high, so its top is no saddle, and one to no well ends under 0.05 eV below its top. band's_warnings are the program's own codes. estimated_change_at_a_relaxed_volume_eV comes from the pressures and the bulk modulus, and isn't included in any value.", "lab_check": "This sort of host hasn't been checked. In metallic glasses, changes between guests in the main method's mean activation over the host's own atom missed those in measured activation energies of diffusion by 105% of their size.", "known_errors": "Sites differ, and one guest's barriers in one host scatter by a median 60% of their mean. A missed path leaves a barrier too high. Twice as many bowed paths from another seed moved 48 barriers by a mean of 0.000 eV (0.0% of their mean size). Going from the one k-point to the mesh moved 1309 barriers of voids and vacancies by a mean of 0.05 eV (5% of their mean size), and a 3×3×3 mesh then moved 16 voids' barriers by a mean of 0.02 eV (1% of their mean size). VASP's r²SCAN, on the same structures, differed from 23 barriers by a mean of 0.005 eV (0.5% of their mean size). The test of a top's order left 13 voids' barriers unchanged, 12 of them in metallic glasses. Three more, in trial cells of nitrides, gave no comparison, as the repeat found a lower start. No larger cell was tried.", "note": "These cells have only 0.4 to 0.9 N beside each Si, against 2.2 to 3.2 in our W–Si–N glasses with more N. So fast a quench may leave too few Si–N bonds, and the effect on these values is untested.", "the_host": {"cells": "3 periodic cells with no surface, chosen from four or five for a low energy and no strong Bragg peak, though so small a cell can be partly ordered or demixed. Learned potentials quenched them from the melt (NEP89, under 1 GPa, at about 8 and 30 K/ps; PET-MAD-S 1.6 at about 200 K/ps), with springs to keep hot anions from pairing. The learned PET-MAD-S 1.6 annealed each briefly and kept whichever of 340 or more local disturbances, swaps of unlike atoms among them, lowered it, and r²SCAN relaxed it to about zero stress. Such a glass can still settle further, and a deposited film can be more porous, less pure or crystalline.", "atoms_in_a_cell": {"N": 33, "Si": 22, "W": 55}, "in_r²SCAN_without_spin": {"density_g_cm3": 13.04, "one_cell's_rough_bulk_modulus_GPa": 250, "states_at_the_Fermi_level_per_eV_and_atom": 0.35, "mean_Bader_charges_e": {"N": -1.6, "Si": 0.22, "W": 0.87}}}, "over_the_hops": {"on_W_sites": {"substitution_energy_eV": {"count": 4, "mean": {"r²SCAN": 2.12, "PBEsol": 2.11, "RPBE": 2.08}, "r²SCAN's_range": [1.8, 2.4], "r²SCAN's_standard_error": 0.13, "methods'_agreement_beyond_0.05_eV": {"on_each_member's_sign": {"agree": 4, "disagree": 0}, "on_each_pair's_order": {"agree": 5, "disagree": 0, "too_close_to_tell": 1}}}, "binding_to_the_vacancy_eV": {"count": 1, "mean": {"r²SCAN": 0.67, "PBEsol": 0.59, "RPBE": 0.61}, "methods'_agreement_beyond_0.05_eV": {"on_each_member's_sign": {"agree": 1, "disagree": 0}}}, "barrier_eV": {"count": 1, "mean": {"r²SCAN": 0.91, "PBEsol": 0.62, "RPBE": 0.84}, "methods'_agreement_beyond_0.05_eV": {"on_each_member's_sign": {"agree": 1, "disagree": 0}}}, "activation_over_the_host's_own_atom_eV": {"count": 1, "mean": {"r²SCAN": -1.92, "PBEsol": -1.89, "RPBE": -1.86}, "methods'_agreement_beyond_0.05_eV": {"on_each_member's_sign": {"agree": 1, "disagree": 0}}}}}, "hops": [{"hop": 1, "cell": 1, "between_sites_of": "W", "no_barrier": "From both sites the guest relaxed to within 1 Å of one place, so it makes no hop between them.", "no_binding": "The guest's places with and without the vacancy are 1.5 Å apart, so the difference between two sites might count as binding.", "doubts": ["At the start, the guest lies over 1 Å from its place in the hop of the host's own atom.", "Some of these results are doubtful; see the notes after them."], "substitution_energy_eV": {"r²SCAN": 2.11, "PBEsol": 1.95, "RPBE": 1.97}, "barrier_of_the_host's_own_atom_eV": {"r²SCAN": 0.62, "PBEsol": 0.72, "RPBE": 0.6}, "vacancy's_formation_energy_with_no_guest_eV": {"r²SCAN": 0.87, "PBEsol": 1.11, "RPBE": 0.58}, "host_settled_by_eV": {"r²SCAN": 1.08}, "in_r²SCAN": {"with_no_vacancy": {"distance_from_the_site_Å": 0.1, "neighbours": {"N": {"count": 4, "shortest_Å": 2.28, "mean_Å": 2.37}, "Si": {"count": 1, "shortest_Å": 2.59, "mean_Å": 2.59}, "W": {"count": 5, "shortest_Å": 2.63, "mean_Å": 3.0}}, "charge_e": 0.92, "volume_Å³": 15.8, "moment_μB": 0.0}, "at_the_start": {"neighbours": {"N": {"count": 2, "shortest_Å": 2.2, "mean_Å": 2.32}, "W": {"count": 5, "shortest_Å": 2.93, "mean_Å": 3.06}}, "charge_e": 0.7, "volume_Å³": 20.4, "moment_μB": 0.0}}, "notes_on_the_results": {"doubts": ["The host settled by 1.1 eV around this guest, so its cell is no longer quite the one that other guests met."]}}, {"hop": 2, "cell": 2, "between_sites_of": "W", "barrier_eV": {"r²SCAN": 0.91, "PBEsol": 0.62, "RPBE": 0.84}, "end_over_start_eV": {"r²SCAN": 0.6, "PBEsol": 0.25, "RPBE": 0.67}, "substitution_energy_eV": {"r²SCAN": 2.4, "PBEsol": 2.32, "RPBE": 2.33}, "binding_to_the_vacancy_eV": {"r²SCAN": 0.67, "PBEsol": 0.59, "RPBE": 0.61}, "activation_over_the_host's_own_atom_eV": {"r²SCAN": -1.92, "PBEsol": -1.89, "RPBE": -1.86}, "barrier_of_the_host's_own_atom_eV": {"r²SCAN": 2.16, "PBEsol": 1.92, "RPBE": 2.09}, "vacancy's_formation_energy_with_no_guest_eV": {"r²SCAN": 1.07, "PBEsol": 1.34, "RPBE": 0.92}, "log10_of_the_hop's_rate_per_s": {"100 °C": {"r²SCAN": 0.6, "PBEsol": 4.6, "RPBE": 1.6, "spread": 4.0}, "400 °C": {"r²SCAN": 6.4, "PBEsol": 8.5, "RPBE": 6.9, "spread": 2.1}}, "in_r²SCAN": {"with_no_vacancy": {"distance_from_the_site_Å": 0.4, "neighbours": {"N": {"count": 1, "shortest_Å": 2.09, "mean_Å": 2.09}, "Si": {"count": 3, "shortest_Å": 2.7, "mean_Å": 2.72}, "W": {"count": 8, "shortest_Å": 2.66, "mean_Å": 3.08}}, "charge_e": 0.44, "volume_Å³": 16.7, "moment_μB": 0.0}, "at_the_start": {"neighbours": {"N": {"count": 1, "shortest_Å": 2.1, "mean_Å": 2.1}, "Si": {"count": 3, "shortest_Å": 2.7, "mean_Å": 2.74}, "W": {"count": 7, "shortest_Å": 2.72, "mean_Å": 3.06}}, "charge_e": 0.51, "volume_Å³": 17.4, "moment_μB": 0.0, "atoms_near": "N 1.77 1.08 -0.31; Si -0.59 -1.13 -2.38; W 1.14 -1.43 2.02; Si -2.28 1.07 1.11; Si -1.07 -2.50 0.47; W -2.64 -0.57 -0.77; W -0.22 1.32 2.56; W 1.24 -2.42 -1.18; Si 2.59 0.78 -1.79; N 2.51 -1.01 -1.84; W 1.31 3.01 0.05; W 2.64 0.99 1.77; Si -1.08 3.06 0.80; W -2.24 -1.02 2.40; N 3.04 -1.01 1.63"}, "at_the_top": {"neighbours": {"N": {"count": 1, "shortest_Å": 2.15, "mean_Å": 2.15}, "Si": {"count": 3, "shortest_Å": 2.65, "mean_Å": 2.81}, "W": {"count": 4, "shortest_Å": 2.79, "mean_Å": 2.92}}, "charge_e": 0.72, "volume_Å³": 17.7, "moment_μB": 0.0}, "moving_most_across_the_top": "the guest", "at_the_end": {"neighbours": {"N": {"count": 1, "shortest_Å": 2.42, "mean_Å": 2.42}, "Si": {"count": 1, "shortest_Å": 2.91, "mean_Å": 2.91}, "W": {"count": 7, "shortest_Å": 2.83, "mean_Å": 3.03}}, "charge_e": 0.59, "volume_Å³": 18.2, "moment_μB": 0.0}, "jump_Å": 2.56, "neighbours_left_behind": 8, "other_atoms_that_moved_over_1_Å": [], "band": [[0.0, 0.0], [0.1, 0.09], [0.4, 0.27], [0.8, 0.67], [1.3, 0.94], [1.7, 0.81], [2.0, 0.77], [2.2, 0.61], [2.6, 0.57]], "moved_with_spin": false, "rise_in_the_cell's_pressure_from_start_to_top_GPa": -1.04, "estimated_change_at_a_relaxed_volume_eV": {"barrier": 0.01}}}, {"hop": 3, "cell": 2, "between_sites_of": "W", "no_barrier": "From both sites the guest relaxed to within 1 Å of one place, so it makes no hop between them.", "left_the_site": "With no vacancy beside it, the guest slid 1.1 Å off the site.", "no_binding": "The guest's places with and without the vacancy are 2.1 Å apart, so the difference between two sites would count as binding.", "doubts": ["At the start, the guest lies over 1 Å from its place in the hop of the host's own atom."], "substitution_energy_eV": {"r²SCAN": 2.19, "PBEsol": 2.32, "RPBE": 2.19}, "barrier_of_the_host's_own_atom_eV": {"r²SCAN": 0.49, "PBEsol": 0.6, "RPBE": 0.44}, "in_r²SCAN": {"with_no_vacancy": {"distance_from_the_site_Å": 1.1, "neighbours": {"N": {"count": 3, "shortest_Å": 2.05, "mean_Å": 2.19}, "W": {"count": 5, "shortest_Å": 2.7, "mean_Å": 2.94}}, "charge_e": 1.15, "volume_Å³": 15.5, "moment_μB": 0.0}, "at_the_start": {"neighbours": {"N": {"count": 2, "shortest_Å": 2.13, "mean_Å": 2.31}, "Si": {"count": 1, "shortest_Å": 2.82, "mean_Å": 2.82}, "W": {"count": 5, "shortest_Å": 2.87, "mean_Å": 3.03}}, "charge_e": 0.63, "volume_Å³": 20.4, "moment_μB": 0.0}}}, {"hop": 4, "cell": 3, "between_sites_of": "W", "no_barrier": "From both sites the guest relaxed to within 1 Å of one place, so it makes no hop between them.", "no_binding": "The guest's places with and without the vacancy are 1.4 Å apart, so the difference between two sites might count as binding.", "doubts": ["At the start, the guest lies over 1 Å from its place in the hop of the host's own atom."], "substitution_energy_eV": {"r²SCAN": 1.8, "PBEsol": 1.85, "RPBE": 1.82}, "barrier_of_the_host's_own_atom_eV": {"r²SCAN": 1.58, "PBEsol": 1.82, "RPBE": 1.44}, "vacancy's_formation_energy_with_no_guest_eV": {"PBEsol": 1.72, "RPBE": 1.43}, "in_r²SCAN": {"with_no_vacancy": {"distance_from_the_site_Å": 0.5, "neighbours": {"N": {"count": 1, "shortest_Å": 2.38, "mean_Å": 2.38}, "Si": {"count": 3, "shortest_Å": 2.68, "mean_Å": 2.76}, "W": {"count": 7, "shortest_Å": 2.78, "mean_Å": 3.06}}, "charge_e": 0.45, "volume_Å³": 18.1, "moment_μB": 0.0}, "at_the_start": {"neighbours": {"Si": {"count": 2, "shortest_Å": 2.6, "mean_Å": 2.65}, "W": {"count": 6, "shortest_Å": 2.69, "mean_Å": 3.0}}, "charge_e": 0.1, "volume_Å³": 20.9, "moment_μB": 0.0, "atoms_near": "Si -2.00 -1.01 1.32; W 2.15 -1.61 0.10; Si 0.82 1.14 -2.30; W 2.28 1.46 0.81; W -2.58 1.18 0.14; W -0.02 2.84 0.42; N -1.46 2.66 -0.99; W 0.05 -2.70 1.90; Si -3.00 -0.78 -1.31; N 0.94 -3.28 -0.17; N -0.70 -1.76 -2.87; N 0.64 -1.13 3.19; W 1.12 -1.14 -3.07; W 2.44 -0.65 2.54"}}}], "run_times": ["r²SCAN relaxations and elastic bands in our DFT code, for a hop into a vacancy, 4 runs (109 atoms): 31 to 70 s each on one H200.", "searches for lower electronic states, and single points in r²SCAN, PBEsol and RPBE, in our DFT code, 4 runs (109 atoms): 2,200 to 2,543 s each on 16 vCPUs (AMD EPYC).", "a search for paths on the learned potential PET-MAD-S 1.6, 4 runs (109 atoms): 64 to 693 s each on 4 vCPUs (AMD EPYC).", "r²SCAN relaxations and elastic bands in our DFT code, for a hop into a vacancy, 4 runs (109 atoms): 16 to 31 s each on one H100.", "searches for lower electronic states, and single points in r²SCAN, PBEsol and RPBE, in our DFT code, 9 runs (109 to 110 atoms): 28 to 79 s each on one H100.", "r²SCAN relaxations in our DFT code, of a guest on the host's site, 4 runs (110 atoms): 153 to 292 s each on 8 vCPUs (AMD EPYC).", "r²SCAN relaxation of an element's crystal in our DFT code, 2 runs (1 to 2 atoms): 9 to 33 s each on 8 vCPUs (AMD EPYC).", "PBEsol relaxation of an element's crystal in our DFT code, 2 runs (1 to 2 atoms): 7 to 26 s each on 8 vCPUs (AMD EPYC).", "RPBE relaxation of an element's crystal in our DFT code, 2 runs (1 to 2 atoms): 8 to 28 s each on 8 vCPUs (AMD EPYC).", "searches for lower electronic states, and single points in r²SCAN, PBEsol and RPBE, in our DFT code, 3 runs (110 atoms): 29 to 40 s each on one H200."]}